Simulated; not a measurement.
{"material": "amorphous SiO₂/largely crystalline HfO₂ with an oxide layer of 50% Mo and 50% Pm", "family": "dipole layers between amorphous silica and largely crystalline hafnia", "design": {"dopant": "Mo", "codopant": "Pm", "share": 50}, "added_cations_1e14_per_cm2": {"Mo": 3.63, "Pm": 3.63}, "method": "Learned potentials made this structure. NEP89 quenched the two films, and PET-MAD relaxed them, and then, with every mass set to 25 u, melted the middle of the stack at 5000 K, held it at 3200 K for 4.5 ps, cooled it to 1400 K in 9 ps and then to 100 K, and relaxed it. r²SCAN in our DFT code at 500 eV (PAW, Γ point, dipole correction) then relaxed it for up to 12 steps, towards 0.12 eV/Å. Atoms tagged 0 stayed where the potentials put them, and those tagged 2 moved as one body. The undoped stacks' and crystalline oxides' values were calculated beforehand in our DFT code, with the same PAW files. A threshold shift is the vacuum step of a blank, which is the same stack with a layer of HfO₂, less this stack's. The learned potential is poor for open 4f shells, so it melted La in place of Pm, and only the DFT relaxation tells the two apart. There Pm is trivalent, with its 4f electrons held in the core, so their levels are left out of the gap.", "check_against_measurements": "This method missed its check: for six elements, differences between mean shifts were 0.32 V off, where 0.25 was allowed and predicting no change gives 0.44. That supports a large change's direction, and not its size. The other quantities are unchecked. No measured shift was compared for Mo. No measured shift was compared for Pm.", "limits": "There is no silicon channel, gate metal or fixed charge, and the layer was put at the interface by hand. The potentials have no explicit long-range electrostatics. PET-MAD's energies favour large dipoles more than r²SCAN's do, so it probably exaggerates differences between layers. The slab's free faces can set its gap. The melt's height is fixed by an assumed volume for each oxide, which the added thickness mostly repeats.", "note": "This is one small glass. Its step scatters from glass to glass by 0.6 to 1.2 V, depending on the layer, so only the mean of many is a prediction. A state's shares are as our DFT code divides it among the atoms, and another division would give other shares.", "caution": "Some of these results are doubtful; see the notes after them.", "zero_of_the_shifts": "The blank only adds HfO₂ to HfO₂, which should shift nothing, yet its vacuum step lies 0.26 ± 0.05 V from that of the stack with no layer, for an unknown cause. So the zero of these shifts is unsure by about that much, and those from the blank were mostly more negative than the measured ones.", "threshold_shift_of_all_cells_V": {"mean": -0.366, "standard_error": 0.074, "cells": 124, "mean_from_the_stack_with_no_layer": -0.095}, "r2SCAN": {"vacuum_step_hafnia_less_silica_eV": -1.348, "slab_gap_eV": 2.264, "highest_filled_state_shares": {"O": 0.95, "Si": 0.04, "Hf": 0.0, "Pm": 0.01, "Mo": 0.0}, "lowest_empty_state_shares": {"O": 0.39, "Si": 0.0, "Hf": 0.04, "Pm": 0.01, "Mo": 0.56}, "threshold_shift_V": 0.203, "largest_force_left_eV_per_angstrom": 0.135, "dopants": {"Mo": {"effective_coordination_number": 3.97, "oxygen_bond_angstrom": 1.78, "share_of_its_oxygens_on_Si": 0.12, "share_of_its_oxygens_on_Hf": 0.41}, "Pm": {"effective_coordination_number": 5.46, "oxygen_bond_angstrom": 2.387, "share_of_its_oxygens_on_Si": 0.16, "share_of_its_oxygens_on_Hf": 0.64}}, "Si_O_Si_bridges": 44, "oxygens_on_one_Si": 8, "O_O_bonds": 0}, "structure_from_the_learned_potentials": {"cell_angstrom": [10.5, 10.5, 30.0], "elements": "O O O O O O O O O Si O O Si Si O Si Si Si O O O O O O O Si O O O O O Si O O O O O O O O O O Si Si Si O Si O O O Si O O O Si Si O O Si Si Si O Si O Si Si O O Si O Si Si O Hf O O Hf Hf Hf O O Hf Hf O O O O Hf O O O O Hf Hf Hf Hf Hf O O O O Hf Hf O O O Hf O Hf O O O Hf Hf O O Hf O O Hf O Hf O O O Hf Hf O O O O O O Hf O O O O O O O O O O Pm O Mo Pm Mo O O O O O Mo Pm O O Pm O Mo O O O O O O O O O", "tags": "01101110110101000101001000100111001000011100110111111101000100000100111121112212122111121122111111222112222212221121222222121221111122122212111111111111111111111111111111", "positions_angstrom": [[2.528, 2.356, 7.739], [2.741, 8.149, 10.703], [9.709, 0.547, 10.479], [9.384, 2.866, 5.466], [7.854, 0.59, 12.375], [8.912, 4.608, 13.557], [3.531, 10.031, 17.202], [5.701, 1.542, 8.124], [3.934, 2.28, 10.035], [1.701, 8.515, 9.547], [9.777, 0.232, 5.736], [0.202, 8.476, 10.273], [1.121, 2.605, 8.513], [6.53, 1.51, 12.26], [4.651, 5.591, 5.196], [5.046, 5.304, 8.35], [5.757, 1.38, 6.511], [10.313, 9.948, 9.527], [10.267, 6.33, 7.552], [5.225, 0.879, 12.952], [6.161, 8.542, 7.854], [0.676, 4.146, 8.356], [6.597, 8.484, 12.875], [8.3, 8.687, 6.184], [2.06, 7.514, 8.337], [2.782, 2.344, 6.12], [2.874, 3.654, 12.048], [6.246, 7.569, 5.411], [6.214, 5.723, 7.319], [9.241, 9.023, 12.647], [1.435, 10.069, 9.076], [8.153, 3.675, 12.454], [2.756, 3.814, 5.432], [6.211, 10.37, 6.037], [6.357, 1.883, 10.681], [10.495, 1.789, 7.671], [9.468, 9.701, 8.19], [2.093, 6.323, 6.027], [4.251, 1.66, 5.898], [5.196, 8.624, 10.196], [1.384, 2.349, 10.105], [7.688, 8.99, 10.382], [6.706, 8.83, 6.357], [8.045, 3.649, 6.052], [4.2, 7.409, 10.567], [0.135, 0.592, 12.978], [3.29, 5.213, 6.015], [6.999, 6.677, 9.585], [9.285, 2.665, 11.92], [4.379, 6.338, 9.394], [2.71, 2.333, 11.066], [5.649, 3.996, 9.115], [3.653, 9.287, 13.238], [7.45, 4.561, 11.299], [1.117, 7.121, 7.066], [3.688, 0.436, 13.221], [1.428, 1.684, 5.471], [7.371, 4.934, 5.224], [9.78, 4.975, 8.318], [9.43, 1.021, 12.037], [6.162, 5.963, 5.713], [6.855, 2.518, 6.076], [9.676, 9.382, 6.62], [8.59, 4.231, 7.492], [10.389, 1.69, 6.04], [6.574, 8.268, 9.425], [3.717, 4.89, 7.545], [0.492, 8.458, 6.374], [7.945, 8.46, 11.961], [9.318, 5.397, 9.784], [5.423, 2.43, 9.469], [8.012, 5.889, 10.586], [3.527, 9.134, 24.804], [2.874, 1.336, 16.527], [7.706, 1.569, 16.64], [8.891, 3.053, 19.296], [1.778, 2.733, 24.374], [1.778, 7.982, 24.371], [4.951, 7.801, 13.635], [7.029, 6.693, 24.74], [0.926, 1.312, 16.944], [3.527, 5.318, 23.273], [5.278, 7.982, 24.372], [10.165, 7.19, 14.482], [5.219, 8.095, 18.915], [4.177, 5.833, 14.232], [7.052, 0.255, 21.132], [0.031, 0.069, 23.273], [0.003, 5.668, 21.175], [7.003, 2.806, 21.048], [0.025, 3.884, 24.797], [5.276, 9.449, 22.984], [8.696, 1.53, 20.642], [6.992, 9.441, 19.313], [5.167, 6.798, 20.627], [3.59, 9.542, 19.376], [3.31, 4.252, 19.235], [5.95, 2.627, 18.779], [0.028, 6.694, 24.74], [3.529, 1.444, 24.746], [1.778, 4.198, 22.982], [8.861, 6.816, 20.606], [1.908, 1.55, 20.718], [8.78, 9.453, 22.98], [1.78, 1.471, 22.792], [8.781, 6.724, 22.786], [8.778, 2.731, 24.366], [0.029, 9.136, 24.798], [5.382, 1.578, 20.677], [7.025, 3.882, 24.793], [5.274, 1.47, 22.786], [7.029, 1.443, 24.737], [7.173, 4.225, 19.593], [1.636, 6.793, 20.5], [5.278, 6.721, 22.788], [10.452, 7.984, 20.003], [5.276, 2.732, 24.367], [8.777, 4.201, 22.979], [8.783, 1.473, 22.784], [0.027, 5.318, 23.272], [1.78, 6.72, 22.788], [7.028, 0.066, 23.271], [0.03, 0.761, 21.127], [3.528, 3.885, 24.799], [1.814, 5.553, 18.977], [7.027, 5.318, 23.271], [3.528, 0.067, 23.277], [5.28, 5.276, 19.17], [7.125, 7.996, 20.682], [6.986, 5.509, 21.177], [3.756, 2.76, 20.535], [3.63, 0.27, 21.145], [1.781, 9.446, 22.98], [8.779, 7.984, 24.368], [1.352, 3.154, 19.784], [3.528, 6.693, 24.743], [0.028, 1.443, 24.743], [5.275, 4.199, 22.977], [3.494, 5.518, 21.073], [7.028, 9.134, 24.797], [1.96, 8.189, 15.469], [3.62, 6.403, 17.016], [7.842, 8.459, 17.84], [9.595, 5.189, 16.314], [0.314, 3.514, 17.817], [1.914, 4.282, 14.671], [3.204, 8.05, 16.664], [0.055, 9.712, 18.215], [9.053, 5.927, 14.828], [6.906, 2.866, 13.107], [1.898, 0.202, 19.253], [2.944, 3.12, 17.605], [8.683, 0.162, 19.16], [2.991, 0.941, 14.582], [6.362, 2.565, 16.971], [6.427, 6.76, 17.21], [3.39, 8.009, 20.71], [4.863, 8.207, 15.694], [0.858, 8.908, 13.044], [4.951, 2.038, 16.075], [2.774, 5.03, 13.401], [7.453, 6.646, 15.046], [6.84, 4.278, 16.867], [5.327, 0.162, 19.185], [1.756, 6.301, 12.827], [2.227, 8.242, 18.315], [2.784, 0.969, 11.964], [4.497, 6.748, 11.976], [8.3, 5.802, 18.989], [8.35, 6.873, 11.798]]}, "structure_after_r2SCAN": {"cell_angstrom": [10.5, 10.5, 30.0], "elements": "O O O O O O O O O Si O O Si Si O Si Si Si O O O O O O O Si O O O O O Si O O O O O O O O O O Si Si Si O Si O O O Si O O O Si Si O O Si Si Si O Si O Si Si O O Si O Si Si O Hf O O Hf Hf Hf O O Hf Hf O O O O Hf O O O O Hf Hf Hf Hf Hf O O O O Hf Hf O O O Hf O Hf O O O Hf Hf O O Hf O O Hf O Hf O O O Hf Hf O O O O O O Hf O O O O O O O O O O Pm O Mo Pm Mo O O O O O Mo Pm O O Pm O Mo O O O O O O O O O", "tags": "01101110110101000101001000100111001000011100110111111101000100000100111121112212122111121122111111222112222212221121222222121221111122122212111111111111111111111111111111", "positions_angstrom": [[2.528, 2.356, 7.739], [2.753, 8.179, 10.689], [9.681, 0.531, 10.471], [9.384, 2.866, 5.466], [7.844, 0.553, 12.376], [8.888, 4.59, 13.521], [3.687, 10.05, 16.905], [5.701, 1.542, 8.124], [3.926, 2.352, 10.042], [1.71, 8.527, 9.537], [9.777, 0.232, 5.736], [0.221, 8.48, 10.29], [1.121, 2.605, 8.513], [6.521, 1.476, 12.249], [4.651, 5.591, 5.196], [5.046, 5.304, 8.35], [5.757, 1.38, 6.511], [10.308, 9.943, 9.53], [10.267, 6.33, 7.552], [5.211, 0.851, 12.929], [6.161, 8.542, 7.854], [0.676, 4.146, 8.356], [6.534, 8.505, 12.826], [8.3, 8.687, 6.184], [2.06, 7.514, 8.337], [2.782, 2.344, 6.12], [2.785, 3.656, 12.068], [6.246, 7.569, 5.411], [6.214, 5.723, 7.319], [9.221, 8.976, 12.611], [1.425, 10.073, 9.063], [8.158, 3.623, 12.436], [2.756, 3.814, 5.432], [6.211, 10.37, 6.037], [6.347, 1.855, 10.67], [10.495, 1.789, 7.671], [9.468, 9.701, 8.19], [2.093, 6.323, 6.027], [4.251, 1.66, 5.898], [5.194, 8.631, 10.172], [1.364, 2.342, 10.099], [7.692, 8.955, 10.366], [6.706, 8.83, 6.357], [8.045, 3.649, 6.052], [4.198, 7.419, 10.533], [0.177, 0.498, 12.935], [3.29, 5.213, 6.015], [6.965, 6.647, 9.584], [9.299, 2.6, 11.959], [4.358, 6.355, 9.357], [2.688, 2.351, 11.058], [5.661, 4.001, 9.11], [3.574, 9.313, 13.214], [7.477, 4.486, 11.251], [1.117, 7.121, 7.066], [3.657, 0.463, 13.193], [1.428, 1.684, 5.471], [7.371, 4.934, 5.224], [9.78, 4.975, 8.318], [9.433, 0.951, 12.054], [6.162, 5.963, 5.713], [6.855, 2.518, 6.076], [9.676, 9.382, 6.62], [8.59, 4.231, 7.492], [10.389, 1.69, 6.04], [6.572, 8.248, 9.417], [3.717, 4.89, 7.545], [0.492, 8.458, 6.374], [7.909, 8.433, 11.954], [9.315, 5.423, 9.776], [5.42, 2.436, 9.468], [7.985, 5.853, 10.578], [3.75, 9.491, 24.415], [2.948, 1.492, 16.475], [7.86, 2.028, 16.123], [9.141, 3.406, 18.925], [2.001, 3.09, 23.985], [2.001, 8.339, 23.982], [4.881, 7.818, 13.553], [7.252, 7.05, 24.351], [0.968, 1.57, 16.744], [3.75, 5.675, 22.884], [5.501, 8.338, 23.983], [10.346, 7.15, 14.265], [5.413, 8.396, 18.579], [3.995, 5.846, 14.177], [7.269, 0.612, 20.75], [0.254, 0.426, 22.884], [0.192, 6.038, 20.803], [7.233, 3.152, 20.698], [0.248, 4.241, 24.408], [5.5, 9.806, 22.595], [8.914, 1.892, 20.253], [7.195, 9.78, 18.949], [5.395, 7.116, 20.271], [3.855, 9.827, 19.097], [3.463, 4.705, 18.755], [6.274, 2.928, 18.392], [0.252, 7.051, 24.351], [3.752, 1.801, 24.357], [2.001, 4.554, 22.593], [9.049, 7.161, 20.235], [2.19, 1.977, 20.322], [9.003, 9.809, 22.591], [2.003, 1.828, 22.403], [9.004, 7.08, 22.397], [9.001, 3.088, 23.978], [0.252, 9.493, 24.409], [5.601, 1.94, 20.277], [7.248, 4.239, 24.404], [5.498, 1.826, 22.397], [7.252, 1.799, 24.348], [7.411, 4.549, 19.236], [1.825, 7.164, 20.114], [5.501, 7.077, 22.399], [10.602, 8.396, 19.742], [5.499, 3.089, 23.978], [9.0, 4.558, 22.59], [9.006, 1.83, 22.395], [0.25, 5.674, 22.883], [2.003, 7.076, 22.4], [7.251, 0.423, 22.882], [0.298, 1.011, 20.566], [3.751, 4.242, 24.41], [1.84, 5.851, 18.653], [7.25, 5.675, 22.883], [3.751, 0.424, 22.888], [5.562, 5.595, 18.815], [7.32, 8.35, 20.341], [7.234, 5.848, 20.811], [3.998, 3.126, 20.014], [3.869, 0.633, 20.785], [2.004, 9.803, 22.591], [9.002, 8.341, 23.979], [1.499, 3.514, 19.458], [3.751, 7.05, 24.355], [0.251, 1.8, 24.354], [5.498, 4.556, 22.588], [3.677, 5.858, 20.634], [7.251, 9.491, 24.408], [2.111, 8.149, 15.348], [3.652, 6.487, 17.115], [8.033, 8.758, 17.534], [9.652, 5.305, 16.207], [0.526, 3.782, 17.442], [1.598, 4.468, 14.609], [3.319, 8.132, 16.572], [0.309, 10.204, 18.223], [9.149, 5.986, 14.684], [6.895, 2.837, 13.09], [2.374, 0.74, 18.724], [2.983, 3.436, 17.245], [8.815, 0.562, 18.754], [3.005, 1.045, 14.539], [6.466, 2.902, 16.549], [6.667, 7.047, 17.003], [3.668, 8.355, 20.466], [4.985, 8.129, 15.588], [0.848, 8.829, 12.932], [4.992, 2.157, 15.932], [2.6, 5.075, 13.348], [7.648, 6.866, 14.901], [6.746, 4.65, 16.341], [5.528, 0.496, 18.801], [1.72, 6.368, 12.613], [2.328, 8.497, 18.258], [2.781, 0.978, 11.918], [4.502, 6.728, 11.923], [8.445, 6.168, 18.599], [8.261, 6.826, 11.817]]}, "notes_on_the_results": {"known_limit": "Where our DFT code holds a lanthanide's 4f shell in the core, it uses pslibrary's PAW files with an added f projector. That projector was set by agreement with VASP, so a repeat in VASP isn't wholly independent. "}, "run_times": ["melt and quench of 2 cells with the learned potential PET-MAD, 64 runs (170 atoms): 2,472 to 7,018 s each on 4 vCPUs (AMD EPYC, Intel Xeon).", "r²SCAN relaxation in our DFT code, 126 runs (170 atoms): 130 to 1,284 s each on 16 vCPUs (AMD EPYC, Intel Xeon).", "HSE06 single point in our DFT code, 4 runs (170 atoms): 498 to 1,972 s each on 16 vCPUs (AMD EPYC, Intel Xeon)."]}